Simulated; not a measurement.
{"formula": "Mg8Rh2Zn", "space_group": "C2/m", "property": "optical response and colour of a metal", "method": {"name": "r²SCAN", "program": "dft", "known_error": "In our tests on 21 metals, its reflectance near 633 nm missed the measured one by 4 percentage points in the median, but by 19 to 28 in copper, TiN and AuAl₂, and in an earlier test by 38 in VN."}, "notes": ["The spectrum is that of independent particles, without local fields or spin–orbit coupling. The free electrons' damping isn't calculated, but taken as 0.1 eV. The transitions between bands are smeared by 0.1 eV, and their lifetimes, which would smooth peaks and dips, are left out.", "A reflectance is a flat surface's at normal incidence, and the colour is that of its mirror reflection in daylight. They and ε are means over polarisations. The film is free-standing and has that mean ε, and the sunlight is AM1.5G. The sphere is far smaller than the wavelength, and a value for a range is a mean over photon energy.", "The lowest plasmon is taken as the first energy at which ε₁ rises through zero with an ε₂ under 2, or under 5 if that zero is sharp. The strongest peak of energy loss can lie far higher. Over 8 eV ε₁ often grazes zero, so the plasmon can be many eV wide, and another zero could have counted. Its energy hasn't been tested against measurement."], "values": {"unscreened_plasma_energy_of_free_electrons_eV": 4.67, "least_unscreened_plasma_energy_over_polarisations_eV": 3.96, "polarisation_of_plasmon_and_onset": "in the direction in which the crystal conducts best", "lowest_plasmon_eV": 12.4, "interband_onset_eV": null, "reflectance_percent": {"450 nm": 65, "550 nm": 67, "633 nm": 65, "650 nm": 64}, "permittivity_at_633_nm": {"ε1": -9.4, "ε2": 24}, "interband_ε2": {"0.5 eV": 79, "0.75 eV": 68, "1 eV": 37, "1.25 eV": 33, "1.5 eV": 27, "2 eV": 23, "3 eV": 11, "5 eV": 3.7}, "plasmonic_quality_−ε1/ε2_at_633_nm": 0.4, "colour_CIELAB": {"L*": 85, "a*": -1, "b*": 1, "C*": 2}, "sunlight_absorbed_by_an_opaque_piece_percent": 31, "daylight_through_a_10_nm_film_percent": 21, "width_of_hyperbolic_range_eV": 0.0, "absorption_of_a_small_sphere_in_water_um2_per_um3": {"400 to 700 nm": 15, "700 to 1350 nm": 4.3}, "mean_interband_ε2_from_800_to_2500_nm": 47}, "structure": {"cell": {"a": 14.399, "b": 4.445, "c": 6.792, "beta": 112.82}, "sites": [["Mg", "4i", 0.1187, 0, 0.4571], ["Mg", "4i", 0.1776, 0, 0.9229], ["Mg", "4i", 0.3358, 0, 0.7683], ["Mg", "4i", 0.462, 0, 0.2673], ["Rh", "4i", 0.2915, 0, 0.3455], ["Zn", "2a", 0, 0, 0]], "relaxed_in": "r²SCAN", "starting_structure": "a calculated one from the Alexandria database"}, "ground_state": {"method": "r²SCAN", "program": "dft", "energy_above_hull_meV_per_atom": 41, "magnetic_order": "none"}, "notes_on_the_results": {"notes": ["The free electrons' plasma energy is 4.67 eV (5.2 along b, 4.8 at 36° from c and 4.0 at 13° from a). The plasmon is given for light polarised in the direction in which the crystal conducts best. With the transitions between bands, the lowest plasmon lies at 12.40 eV, where that polarisation's ε₁ rises through zero and ε₂, with the free electrons' part, is 0.60.", "For light polarised in the direction in which the crystal conducts best, the ε₂ of the transitions between bands is already over 1 at 0.3 eV, the lowest energy that is looked at, so no onset is given. A clear window, in which it stays under 1 just above the plasmon, is looked for only where the plasmon lies under 5 eV.", "At 633 nm, depending on the polarisation, the reflectance runs from 63 to 67%, a contrast of 4 points.", "The absorption of a small sphere of it in water has no strong, clear peak between 0.5 and 5 eV, but rises to 143 μm² per μm³ by 5 eV. The sphere's plasmon needs ε₁ near −3.5 and a small ε₂."]}, "run_times": {"this_property": ["r²SCAN single point with independent-particle optics (11 atoms, 320 k-points, 80-point k-mesh for the optics, 133 bands, k·p interpolation between the k-points): 56 s on 16 vCPUs (AMD EPYC)."]}}